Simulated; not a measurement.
{"formula": "Cd4Te2SeS", "space_group": "I-42m", "property": "point defect", "of": {"defect": "N on S's site"}, "method": {"name": "r²SCAN+rVV10 supercell at one k-point, searched from several starting structures in PBEsol, corrected for its size, and set against HSE06's band edges", "program": "VASP 6.6.1, with our DFT code for the band edges and the permittivity, and pydefect 0.10.1 for the correction", "known_error": "Twenty-four acceptors' levels were 0.26 eV from measured ones on average, and mostly too deep; formation energies were 0.5 eV off for Schottky and Frenkel pairs, nearly all in halides, and a like calculation of neutral oxygen vacancies was 0.8 eV off."}, "notes": ["Charges from +1 to −1 were calculated, in a supercell of 48 atoms whose images lie 11.7 Å apart. There, at one mean-value k-point, away from Γ, VASP relaxed ten defect structures with PBEsol, and then, with r²SCAN+rVV10, the best at each charge that the defect held. A relaxation stops, often at its first step in the second functional, once it is predicted to gain under 4 meV more in the first or 8 meV in the second, and that gain is counted. One that runs out of steps may have up to 50 meV left. The size correction (after Kumagai and Oba) uses a static permittivity of 10.2 to 10.3 by axis.", "N₂ is taken as no richer than at 1000 K and 1 bar, and all else is at 0 K.", "Only the nearest neighbours are listed, so longer bonds may be left out.", "The remaining notes are on the crystal's structure and ground state.", "Without spin–orbit coupling, a narrow gap in r²SCAN+rVV10 of a compound of Sb, Te, Hg or Tl can be too wide as well as too narrow.", "With spin–orbit coupling a gap in r²SCAN+rVV10 is usually too narrow, so it needn't be nearer the real one than the gap without."], "caution": "Some of these results are doubtful; see the notes after them.", "values": {"host_band_gap_eV": 1.38, "stable_charges": [0, -1], "transition_levels": [{"charges": "0/-1", "above_valence_band_eV": 0.07, "below_conduction_band_eV": 1.31, "kind": "shallow acceptor"}], "formation_energy_with_fermi_level_at_valence_band_top_eV": {"0": 3.35, "-1": 3.43}, "formation_energy_with_fermi_level_in_mid_gap_eV": 2.74, "growth_for_these_energies": {"favours_the_defect": "most", "chemical_potentials_from_elements_at_0_K_eV": {"N": -1.03, "S": -1.57}, "in_equilibrium_with": ["the phases into which the crystal would decompose, in its place", "elemental Cd", "N₂ gas at 1000 K and 1 bar", "solid CdS from the Materials Project"]}}, "structure": {"cell": {"a": 6.262, "c": 12.422}, "sites": [["Cd", "8i", 0.2426, 0.2426, 0.3871], ["Te", "4d", 0, 0.5, 0.25], ["Se", "2a", 0, 0, 0], ["S", "2b", 0, 0, 0.5]], "relaxed_in": "r²SCAN+rVV10", "starting_structure": "a calculated one from the Alexandria database"}, "ground_state": {"method": "r²SCAN+rVV10", "program": "our DFT code", "energy_above_hull_meV_per_atom": 26, "magnetic_order": "none"}, "notes_on_the_results": {"notes": ["Aligned by the mean electrostatic potential, HSE06's valence-band top lies 0.25 eV below r²SCAN+rVV10's, and its conduction-band bottom 0.22 eV above r²SCAN+rVV10's, whose gap is 0.92 eV with the supercell's settings. These values leave out spin–orbit coupling, which narrows the ground state's gap by 0.21 eV. Unless it is said below, a deep level stays put while those edges move, so its depth changes by that edge's shift.", "The level (0/−1) is shallow: no deeper state of its hole was found by a search that began in PBEsol, and a hydrogen-like model with a calculated band mass of 0.55 free-electron masses binds it by roughly 0.071 eV.", "At a charge of −1, it has 4 Cd at 2.17 Å, where S had 4 Cd at 2.57 Å.", "These energies put the crystal 26 meV per atom above its competing phases of other formulas, which is within the functional's error, so it is taken as level with them, which narrows the chemical potentials' range or fixes them.", "At a charge of −1 at least one starting structure didn't settle, or rearranged the whole cell, and is left out.", "With the Fermi level at the valence-band top, the formation energy is 6.20 eV at a charge of +1. By these runs that charge is never stable, and in a larger cell the defect may not keep it."]}, "run_times": {"this_property": ["Our DFT code, r²SCAN single point, 2 runs (8 atoms): 8 s (36 k-points) and 11 s (147 k-points) on 4 vCPUs (Intel Xeon).", "Our DFT code, r²SCAN single point with band energies, 3 runs (8 atoms): from 9 s (5×5×5 k-mesh, bands at 3 k-points) to 32 s (5×5×5 k-mesh, bands at 61 k-points) on 4 vCPUs (Intel Xeon), summing to 52 s.", "Our DFT code, HSE06 single point with band energies (8 atoms, 75 k-points, bands at 1 k-point): 85 s on 16 vCPUs (Intel Xeon).", "Our DFT code, r²SCAN DFPT Γ-point phonons, permittivity and Born charges with their ground state (8 atoms, 5×5×5 k-mesh, 9×9×9 k-mesh for the density and further k-points of its own for the field's response): 3.0 min on 4 vCPUs (Intel Xeon 6975P-C).", "pydefect, finite-size charge corrections, 9 runs: 2 to 3 s each on 4 vCPUs (AMD EPYC), summing to 20 s.", "Its runs, timed or not, include those on the perfect crystal, and any on an element, but not those behind its hull of competing phases."]}}